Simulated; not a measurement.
{"formula": "Li2SnBr6", "space_group": "R-3", "property": "refractive index and optical absorption", "method": {"name": "r²SCAN+rVV10 by independent particles, moved to HSE06's gap, without excitons, local fields, phonons or spin–orbit coupling", "program": "dft", "known_error": "In our tests on 54 crystals with direct gaps over 1.2 eV, it missed the refractive index measured below the gap by 3% on average, while Abbe numbers were about a quarter too high, and absorption near the edge was often only half the measured."}, "notes": ["Local fields would lower the index and the absorption most for light polarised perpendicular to its layers. In our tests on four layered semiconductors, that index less the one within the layers was 0.2 to 0.6 too high, so a large birefringence may be half the real one, and a small one many times too small or of the wrong sign.", "The onsets share the error of HSE06's gap. In our tests on 31 oxides and halides of Zn, Cd, Ga, In, Ge, Sn or Sb, HSE06's gap was nearly always narrower than the measured one, by 0.55 eV on average.", "The remaining notes are on the crystal's structure and ground state.", "The gap of a halide in r²SCAN+rVV10 is typically 25 to 35% too narrow, by our tests.", "With spin–orbit coupling a gap in r²SCAN+rVV10 is usually too narrow, so it needn't be nearer the real one than the gap without."], "caution": "Some of these results are doubtful; see the notes after them.", "values": {"refractive_index_at_long_wavelengths": 1.98, "electronic_permittivity": 3.91, "refractive_index_at_589_nm": 2.06, "refractive_index_at_589_nm_by_polarisation": {"across c": 2.06, "along c": 2.04}, "birefringence_at_long_wavelengths": 0.021, "birefringence_at_589_nm": 0.022, "abbe_number": 15, "onset_of_direct_absorption_at_1_per_μm_eV": 3.21, "onset_above_band_gap_eV": 0.03, "onset_of_direct_absorption_at_10_per_μm_eV": 3.37, "direct_absorption_at_589_nm_per_μm": 0, "efficiency_of_an_ideal_solar_cell_0.5_μm_thick_by_direct_absorption_percent": 2.8}, "structure": {"cell": {"a": 6.655, "c": 18.69}, "sites": [["Li", "6c", 0, 0, 0.3324], ["Sn", "3a", 0, 0, 0], ["Br", "18f", 0.0031, 0.3241, 0.0809]], "relaxed_in": "r²SCAN+rVV10", "starting_structure": "a calculated one, made by putting other elements into a structure from the Materials Project or the Crystallography Open Database and relaxing it with the learned potential PET-OMat"}, "ground_state": {"method": "r²SCAN+rVV10", "program": "dft", "energy_above_hull_meV_per_atom": 0, "magnetic_order": "none"}, "notes_on_the_results": {"notes": ["Every transition is moved up by 0.68 eV, which makes the least direct gap 3.18 eV, as in HSE06. That is also its band gap.", "The transition across r²SCAN+rVV10's least direct gap, at Γ, is allowed: its Kane energy 2|p|²/m is 1.08 eV, as a mean over polarisations (0.00 across c and 3.2 along c). Another strong transition lies only 0.15 eV higher, and isn't counted.", "Some polarisation reaches 1 per μm at 3.18 eV, and at 3.30 eV all of them do, a spread of 0.12 eV. By axis, it is first reached at 3.30 eV across c and 3.18 eV along c.", "Up to 10 eV, the mean ε₂, smoothed by 0.1 eV, has peaks of 2.0 at 3.7 eV, 1.6 at 4.4 eV, 4.9 at 6.5 eV and 6.8 at 7.9 eV.", "Sunlight (AM1.5G) offers 1.1 mA/cm² above the band gap of 3.18 eV, of which a film 500 nm thick on a mirror, with no reflection at its front, absorbs 1.0. With only the radiative loss of a perfect absorber with that gap, a film's efficiency would be 2.8%.", "Spin–orbit coupling, which is left out, narrows the least direct gap by 0.14 eV, and may move the onsets by as much."]}, "run_times": {"this_property": ["HSE06 single point with band energies (9 atoms, 50 k-points, bands at 5 k-points): 9 s on 16 vCPUs (AMD EPYC).", "r²SCAN+rVV10 single point with independent-particle optics (9 atoms, 81 k-points, 75 bands, k·p interpolation between the k-points): 38 s on 4 vCPUs (Intel Xeon).", "r²SCAN+rVV10 single point with independent-particle optics (9 atoms, 81 k-points, 1 k-point for the optics, 17 empty bands): 18 s on 4 vCPUs (Intel Xeon).", "Together these used 6.1 vCPU-minutes."]}}